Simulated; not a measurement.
{"formula": "C14H26CuO20S2", "space_group": "P-1", "property": "electric field gradients and quadrupole couplings", "method": {"name": "r²SCAN+rVV10", "program": "dft", "known_error": "In our tests on 74 crystals, none a known magnet or with a U, 83 quadrupole couplings lay typically 10% from the measured ones, but small ones can be far off, and in four salts with nearly degenerate d orbitals Fe's Mössbauer splittings were mostly 1.6 to 3 times too large."}, "notes": ["The gradients are for atoms at rest. Vzz is the tensor's principal value of largest size. A coupling is the size of eQVzz/h, for the isotope's tabulated quadrupole moment Q (Stone, IAEA, INDC(NDS)-0833, 2021). A site's number counts its element's sites in the structure's order.", "The gradients are those of the magnetic state, whose order, uneven filling of the orbitals or slight distortion can give a site a gradient or an asymmetry that the structure's symmetry forbids. Where it makes a site's atoms differ, the largest is given. An NQR line leaves out the hyperfine field of that order, which would split it.", "Our tests had no ²H. Where water or a CH₃, NH₃ or NH₄ group turns, a measured coupling is an average, and can be far smaller.", "The remaining notes are on the crystal's structure and ground state.", "r²SCAN binds monovalent Cu in oxides too weakly against divalent Cu and the metal, by about 0.1 eV for each Cu atom in our test against measurement. So it makes Cu₂O unstable against CuO and Cu, though the real one is stable.", "Without a U, the gap in r²SCAN+rVV10 of a compound with moments on an open d shell can be several times too narrow.", "r²SCAN+rVV10 can choose the wrong magnetic order, or give one to a crystal that really has none."], "caution": "Some of these results are doubtful; see the notes after them.", "structure": {"cell": {"a": 6.717, "b": 6.867, "c": 13.258, "alpha": 91.98, "beta": 89.48, "gamma": 110.57}, "sites": [["Cu", "1a", 0, 0, 0], ["H", "2i", 0.0506, 0.3093, 0.1207], ["H", "2i", 0.0639, 0.2691, 0.8382], ["H", "2i", 0.141, 0.0668, 0.433], ["H", "2i", 0.1847, 0.7684, 0.9213], ["H", "2i", 0.1907, 0.3417, 0.6673], ["H", "2i", 0.2059, 0.2532, 0.2736], ["H", "2i", 0.2744, 0.2251, 0.8444], ["H", "2i", 0.2578, -0.009, 0.1366], ["H", "2i", 0.3123, 0.523, 0.921], ["H", "2i", 0.3443, 0.8345, 0.4397], ["H", "2i", 0.3405, 0.6309, 0.0274], ["H", "2i", 0.3644, 0.9563, 0.6835], ["H", "2i", 0.4029, 0.1661, 0.0622], ["C", "2i", 0.1876, 0.2345, 0.434], ["C", "2i", 0.2078, 0.3443, 0.5266], ["C", "2i", 0.2226, 0.3393, 0.3449], ["C", "2i", 0.2657, 0.5632, 0.5284], ["C", "2i", 0.2783, 0.5558, 0.3469], ["C", "2i", 0.2893, 0.6777, 0.6258], ["C", "2i", 0.2998, 0.6669, 0.4378], ["O", "2i", 0.0679, 0.8159, 0.9004], ["O", "2i", 0.1702, 0.2379, 0.6108], ["O", "2i", 0.1772, 0.2739, 0.885], ["O", "2i", 0.1763, 0.8135, 0.2376], ["O", "2i", 0.2707, 0.0416, 0.068], ["O", "2i", 0.2591, 0.5917, 0.7076], ["O", "2i", 0.271, 0.5363, 0.1513], ["O", "2i", 0.3465, 0.8808, 0.6174], ["O", "2i", 0.3634, 0.6618, 0.9558], ["O", "2i", 0.4585, 0.1655, 0.7693], ["S", "2i", 0.3188, 0.6927, 0.2345]], "relaxed_in": "r²SCAN+rVV10", "starting_structure": "a measured one from the Crystallography Open Database"}, "values": {"sites": {"Cu": {"Vzz_1e21_V_per_m2": -18.2, "asymmetry": 0.07, "Vzz_axis": "at 86° to its shortest bond (to O)", "isotope": "63Cu", "quadrupole_coupling_size_MHz": 97.1, "highest_NQR_line_MHz": 48.6}, "H1": {"Vzz_1e21_V_per_m2": 3.51, "asymmetry": 0.11, "isotope": "2H", "quadrupole_coupling_size_MHz": 0.242, "highest_NQR_line_MHz": 0.189}, "H2": {"Vzz_1e21_V_per_m2": 3.59, "asymmetry": 0.11, "isotope": "2H", "quadrupole_coupling_size_MHz": 0.248, "highest_NQR_line_MHz": 0.193}, "H3": {"Vzz_1e21_V_per_m2": 2.87, "asymmetry": 0.07, "isotope": "2H", "quadrupole_coupling_size_MHz": 0.198, "highest_NQR_line_MHz": 0.152}, "H4": {"Vzz_1e21_V_per_m2": 2.88, "asymmetry": 0.14, "isotope": "2H", "quadrupole_coupling_size_MHz": 0.199, "highest_NQR_line_MHz": 0.156}, "H5": {"Vzz_1e21_V_per_m2": 2.93, "asymmetry": 0.18, "isotope": "2H", "quadrupole_coupling_size_MHz": 0.202, "highest_NQR_line_MHz": 0.161}, "H6": {"Vzz_1e21_V_per_m2": 2.88, "asymmetry": 0.05, "isotope": "2H", "quadrupole_coupling_size_MHz": 0.199, "highest_NQR_line_MHz": 0.152}, "H7": {"Vzz_1e21_V_per_m2": 3.38, "asymmetry": 0.12, "isotope": "2H", "quadrupole_coupling_size_MHz": 0.233, "highest_NQR_line_MHz": 0.182}, "H8": {"Vzz_1e21_V_per_m2": 3.55, "asymmetry": 0.12, "isotope": "2H", "quadrupole_coupling_size_MHz": 0.245, "highest_NQR_line_MHz": 0.191}, "H9": {"Vzz_1e21_V_per_m2": 2.99, "asymmetry": 0.1, "isotope": "2H", "quadrupole_coupling_size_MHz": 0.207, "highest_NQR_line_MHz": 0.16}, "H10": {"Vzz_1e21_V_per_m2": 2.81, "asymmetry": 0.06, "isotope": "2H", "quadrupole_coupling_size_MHz": 0.194, "highest_NQR_line_MHz": 0.149}, "H11": {"Vzz_1e21_V_per_m2": 3.54, "asymmetry": 0.11, "isotope": "2H", "quadrupole_coupling_size_MHz": 0.244, "highest_NQR_line_MHz": 0.19}, "H12": {"Vzz_1e21_V_per_m2": 3.14, "asymmetry": 0.09, "isotope": "2H", "quadrupole_coupling_size_MHz": 0.217, "highest_NQR_line_MHz": 0.167}, "H13": {"Vzz_1e21_V_per_m2": 2.73, "asymmetry": 0.17, "isotope": "2H", "quadrupole_coupling_size_MHz": 0.189, "highest_NQR_line_MHz": 0.15}, "C1": {"Vzz_1e21_V_per_m2": 2.19, "asymmetry": 0.25}, "C2": {"Vzz_1e21_V_per_m2": -3.55, "asymmetry": 0.49}, "C3": {"Vzz_1e21_V_per_m2": 3.44, "asymmetry": 0.22}, "C4": {"Vzz_1e21_V_per_m2": -0.97, "asymmetry": 0.94}, "C5": {"Vzz_1e21_V_per_m2": -1.74, "asymmetry": 0.55}, "C6": {"Vzz_1e21_V_per_m2": 3.44, "asymmetry": 0.86}, "C7": {"Vzz_1e21_V_per_m2": 3.46, "asymmetry": 0.18}, "O1": {"Vzz_1e21_V_per_m2": -12.5, "asymmetry": 0.63, "isotope": "17O", "quadrupole_coupling_size_MHz": 7.76, "highest_NQR_line_MHz": 2.18}, "O2": {"Vzz_1e21_V_per_m2": 13.7, "asymmetry": 0.51, "isotope": "17O", "quadrupole_coupling_size_MHz": 8.46, "highest_NQR_line_MHz": 2.43}, "O3": {"Vzz_1e21_V_per_m2": -12.2, "asymmetry": 0.88, "isotope": "17O", "quadrupole_coupling_size_MHz": 7.56, "highest_NQR_line_MHz": 2.04}, "O4": {"Vzz_1e21_V_per_m2": 12.4, "asymmetry": 0.07, "isotope": "17O", "quadrupole_coupling_size_MHz": 7.65, "highest_NQR_line_MHz": 2.29}, "O5": {"Vzz_1e21_V_per_m2": -14.0, "asymmetry": 0.54, "isotope": "17O", "quadrupole_coupling_size_MHz": 8.67, "highest_NQR_line_MHz": 2.47}, "O6": {"Vzz_1e21_V_per_m2": -13.2, "asymmetry": 0.31, "isotope": "17O", "quadrupole_coupling_size_MHz": 8.2, "highest_NQR_line_MHz": 2.41}, "O7": {"Vzz_1e21_V_per_m2": 12.6, "asymmetry": 0.16, "isotope": "17O", "quadrupole_coupling_size_MHz": 7.78, "highest_NQR_line_MHz": 2.32}, "O8": {"Vzz_1e21_V_per_m2": 13.4, "asymmetry": 0.28, "isotope": "17O", "quadrupole_coupling_size_MHz": 8.32, "highest_NQR_line_MHz": 2.46}, "O9": {"Vzz_1e21_V_per_m2": -11.5, "asymmetry": 0.87, "isotope": "17O", "quadrupole_coupling_size_MHz": 7.1, "highest_NQR_line_MHz": 1.92}, "O10": {"Vzz_1e21_V_per_m2": 12.8, "asymmetry": 0.14, "isotope": "17O", "quadrupole_coupling_size_MHz": 7.92, "highest_NQR_line_MHz": 2.37}, "S": {"Vzz_1e21_V_per_m2": -2.59, "asymmetry": 0.1, "isotope": "33S", "quadrupole_coupling_size_MHz": 4.35, "highest_NQR_line_MHz": 2.18}}}, "ground_state": {"method": "r²SCAN+rVV10", "program": "dft", "energy_above_hull_meV_per_atom": 116, "magnetic_order": "ferromagnetic", "kind_of_order_is_decided_in_this_method": false}, "notes_on_the_results": {"notes": ["By Löwdin's projections, Cu's d orbitals hold 9.23 electrons, and dxy + dx²−y² − (dxz + dyz)/2 − dz² is −0.70, with z along the axis of Vzz. These counts move charge from anions to cations, so they compare only between sites with like neighbours, and to about 0.03 electron. A positive imbalance makes Vzz more positive, but uneven p orbitals, which aren't counted, often outweigh it.", "Where the asymmetry is near 1, Vzz's sign and axis say little.", "The remaining notes are on the crystal's structure and ground state.", "Its volume ends 6% smaller than in the measured structure from which it began. The calculation leaves out thermal and zero-point expansion.", "The magnetic order is undecided, since the lowest states are too close to rank with confidence."]}, "run_times": {"this_property": ["r²SCAN+rVV10 single point with electric field gradients (63 atoms, 80 k-points, spin-polarised): 2.3 min on 16 vCPUs (Intel Xeon).", "r²SCAN+rVV10 single point (63 atoms, 80 k-points, spin-polarised): 1.7 min on 16 vCPUs (AMD EPYC).", "Together these used 64 vCPU-minutes."]}}